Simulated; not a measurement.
{"formula": "LaFeBC", "space_group": "P4/nmm", "property": "band gap", "method": {"name": "HSE06, without phonons or spin–orbit coupling", "program": "dft", "known_error": "In our tests HSE06 closed several narrow gaps, of up to 0.3 eV, and an optical one of 0.75 eV. A zero can also be false where the real crystal has a lower symmetry."}, "notes": ["The remaining notes are on the crystal's structure and ground state.", "r²SCAN puts the magnetic metals Cr, Fe and Co too low in energy beside many of their compounds, so one that has been made can seem unstable, most of all where that element is among its competing phases.", "r²SCAN can give a metal moments that are too large, or that the real one lacks, and can choose the wrong order."], "structure": {"origin_choice": 2, "cell": {"a": 3.787, "c": 8.133}, "sites": [["La", "2c", 0.25, 0.25, 0.3317], ["Fe", "2a", 0.75, 0.25, 0], ["B", "2c", 0.25, 0.25, 0.8436], ["C", "2c", 0.25, 0.25, 0.6618]], "relaxed_in": "r²SCAN", "starting_structure": "a guess, made by putting other elements into a known structure and scaling its cell"}, "values": {"band_gap_eV": 0.0}, "ground_state": {"method": "r²SCAN", "program": "dft", "energy_above_hull_meV_per_atom": 180, "band_gap_eV": 0.0, "magnetic_order": "antiferromagnetic"}, "run_times": {"this_property": ["HSE06 single point with band energies (16 atoms, 98 k-points, bands at 9 k-points, spin-polarised): 74 s on 16 vCPUs (Intel Xeon).", "HSE06 single point (16 atoms, 98 k-points, spin-polarised): 44 s on 16 vCPUs (AMD EPYC).", "Together these used 31 vCPU-minutes."]}}